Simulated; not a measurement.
{"formula": "Na2Pb2InBr7", "space_group": "Imm2", "property": "relaxed structure and formation energy", "method": {"name": "r²SCAN+rVV10", "program": "dft"}, "notes": ["A learned potential took the relaxation's first steps, and DFT finished it. No distortion of lower symmetry was looked for, except any that an order of spins or orbitals brings, so the crystal may be unstable against one.", "The values with spin–orbit coupling rest on a further run, with no atom moved. All the others leave it out. In our tests on four compounds of Pb, formation energies lay 0.12 eV per atom below measured enthalpies on average without the coupling, and 0.03 below with it.", "The hull is built from a list of measured and predicted phases of these elements, in the same method. Most of those were relaxed by a learned potential and then loosely by DFT, which in a few left the potential's cell as it was.", "Without spin–orbit coupling, which lowers free atoms of Tl, Pb, Bi and Po, the cohesive energy is too high.", "A label such as Br1 counts that element's sites, in the structure's order.", "The formation energy is relative to bcc Na, fcc Pb, fcc In and solid Br₂.", "Our list of phases has no other structure of this formula, so none was compared.", "Without spin–orbit coupling, the gap in r²SCAN+rVV10 of a halide of Tl or Pb is typically about 10% too narrow.", "With spin–orbit coupling a gap in r²SCAN+rVV10 is usually too narrow, so it needn't be nearer the real one than the gap without."], "structure": {"cell": {"a": 5.961, "b": 23.471, "c": 5.935}, "sites": [["Na", "4d", 0, 0.2479, 0], ["Pb", "4d", 0, 0.3751, 0.4898], ["In", "2a", 0, 0, 0.312], ["Br", "2b", 0, 0.5, 0.5661], ["Br", "4d", 0, 0.1167, 0.0061], ["Br", "4d", 0, 0.2475, 0.4999], ["Br", "4d", 0, 0.3732, 0.9922]], "relaxed_in": "r²SCAN+rVV10", "before_relaxation": {"source": "a calculated one from the Alexandria database", "space_group": "Imm2", "cell": {"a": 6.078, "b": 24.473, "c": 6.027}, "sites": [["Na", "4d", 0, 0.2481, 0], ["Pb", "4d", 0, 0.3767, 0.4916], ["In", "2a", 0, 0, 0.2786], ["Br", "2b", 0, 0.5, 0.563], ["Br", "4d", 0, 0.1184, 0.009], ["Br", "4d", 0, 0.254, 0.4993], ["Br", "4d", 0, 0.3697, 0.9947]]}}, "values": {"formation_energy_eV_per_atom": -1.184, "energy_above_hull_meV_per_atom": 73, "cohesive_energy_eV_per_atom": 2.97, "band_gap_eV": 2.38, "gap_is_direct": true, "least_direct_gap_eV": 2.38, "density_g_per_cm3": 4.54, "volume_Å3_per_atom": 34.6, "magnetic_order": "none", "formation_energy_with_spin_orbit_eV_per_atom": -1.136, "band_gap_with_spin_orbit_eV": 1.44, "least_direct_gap_with_spin_orbit_eV": 1.44, "dimensions_of_bonding": 3, "is_polar": true, "nearest_neighbours_Å": {"Na–Br": 2.94, "Pb–Br": 2.95, "In–Br": 3.29}, "neighbours": {"Na": "6 Br at 2.94 to 3.08 Å [NaBr₆ octahedron]", "Pb": "6 Br at 2.95 to 3.00 Å [PbBr₆ octahedron, angles 82 to 100°]", "In": "4 Br (2 at 3.29 and 2 at 3.32 Å) [InBr₄, all to one side, with angles of 76, 113 and 128°]", "Br1": "2 Pb at 2.97 Å (162° apart) and 2 In at 3.32 Å", "Br2": "2 Pb at 2.99 Å, 1 Na at 3.08 Å and 1 In at 3.29 Å", "Br3": "4 Na (2 at 2.97 and 2 at 2.98 Å) and 1 Pb at 3.00 Å", "Br4": "1 Na at 2.94 Å and 2 Pb at 2.95 and 2.98 Å"}, "lowest_mixture_of_other_formulas": [{"formula": "Pb2InBr5", "space_group": "P2_1/c", "share_of_atoms": 0.667, "formation_energy_eV_per_atom": -0.985, "structure_is_by_analogy": true}, {"formula": "NaBr", "space_group": "Fm-3m", "share_of_atoms": 0.333, "formation_energy_eV_per_atom": -1.8, "structure_is_from": "the Materials Project"}], "energy_above_that_mixture_meV_per_atom": 73}, "notes_on_the_results": {"notes": ["Through its 6 Br, Na shares edges with 4 Na and 4 Pb, and corners with 4 Na (Na–Br–Na 176 to 180°) and 1 In. Through its 6 Br, Pb shares edges with 4 Na and 2 In, and corners with 5 Pb (Pb–Br–Pb 162 to 178°). Through its 4 Br, In shares edges with 4 Pb, and corners with 2 Na and 2 In (In–Br–In 128°).", "No moments survive from a start with parallel spins.", "The band gap is direct, at the zone-boundary point k = (0.5, 0.5, 0.5). The conduction bands are as low at the zone-boundary point k = (0.5, 0, 0.5), to within 0.01 eV. Here k is in the reciprocal axes of the conventional cell."], "on_the_method": {"known_error": "On compounds with a large volume per atom in our tests, it missed measured formation enthalpies by 0.06 eV per atom and volumes by 1.7% on average. Its competing phases and elements may have used any of our builds. Put on one zero, their energies agreed within 0.13 meV per atom in nine of ten, but about one magnetic run in fifty ended in another state."}}, "run_times": {"relaxation_and_ground_state": ["The learned potential PET-MAD, first guess at the structure, which DFT may not use (12 atoms): 9 s on 4 vCPUs (AMD EPYC).", "r²SCAN+rVV10 single point, 2 runs (12 atoms): 17 s (24 k-points) and 28 s (25 k-points, spin-polarised) on 4 vCPUs (Intel Xeon).", "r²SCAN+rVV10 relaxation, 2 runs (12 atoms): 9 s (100 k-points, 3 steps) and 10 s (25 k-points, 7 steps) on 16 vCPUs (Intel Xeon).", "r²SCAN+rVV10 single point with band energies, 3 runs (12 atoms, 25 k-points): from 11 s (bands at 30 k-points) to 25 s (bands at 60 k-points) on 16 vCPUs (Intel Xeon), summing to 48 s.", "r²SCAN+rVV10+SOC single point with band energies, 2 runs (12 atoms, 24 k-points): 24 s (bands at 10 k-points) and 35 s (with a search for the band edges over many further k-points) on 16 vCPUs (Intel Xeon).", "Together these used 37 vCPU-minutes."]}}